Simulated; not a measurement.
{"formula": "RbLiSeO4", "space_group": "P6_3", "property": "band gap under pressure", "method": {"name": "r²SCAN, from cells of slightly less and more volume with the shape and atoms relaxed, at 0 K", "program": "dft", "known_error": "In our tests of r²SCAN on nine mostly stiff crystals without moments, the gap's dE/d ln V was on average 1.0 eV from the measured one and its dE/dP 7 meV per GPa, though a soft crystal's error per GPa can be many times that."}, "notes": ["The remaining notes are on the crystal's structure and ground state.", "The gap in r²SCAN is typically 20 to 30% too narrow, by our tests."], "structure": {"cell": {"a": 5.376, "c": 9.244}, "sites": [["Rb", "2a", 0, 0, 0], ["Li", "2b", "1/3", "2/3", 0.1824], ["Se", "2b", "1/3", "2/3", 0.7949], ["O", "2b", "1/3", "2/3", 0.9727], ["O", "6c", 0.0366, 0.384, 0.7382]], "relaxed_in": "r²SCAN", "starting_structure": "a calculated one from the Open Quantum Materials Database"}, "values": {"gap_slope_with_pressure_meV_per_GPa": 69.4, "gap_slope_with_log_volume_eV": -2.35, "least_direct_gap_slope_with_log_volume_eV": -2.55, "hydrostatic_bulk_modulus_GPa": 33.8}, "ground_state": {"method": "r²SCAN", "program": "dft", "energy_above_hull_meV_per_atom": 0, "band_gap_eV": 4.85, "magnetic_order": "none"}, "notes_on_the_results": {"notes": ["With 2% less and more volume (steps of 0.02 in ln V), and the shape and atoms relaxed, the pressure changes by +0.71 and −0.64 GPa, which is a bulk modulus of 33.8 GPa. Each 1% of volume changes a by 0.39% and c by 0.22%.", "The r²SCAN gap changes by +47 meV when squeezed and by −47 meV when stretched, so dE/d ln V is −2.35 eV and dE/dP is 69.4 meV per GPa.", "The least direct gap changes by +51 meV when squeezed and by −51 meV when stretched, so its dE/d ln V is −2.55 eV and its dE/dP is 75.4 meV per GPa."]}, "run_times": {"this_property": ["r²SCAN relaxation in a fixed cell, 5 runs (14 atoms, 196 k-points): from 7 s (2 steps) to 28 s (3 steps) on 16 vCPUs (Intel Xeon), summing to 65 s.", "r²SCAN single point with band energies, 3 runs (14 atoms, 75 k-points): from 21 s (bands at 26 k-points) to 24 s (bands at 32 k-points) on 4 vCPUs (Intel Xeon), summing to 66 s.", "Together these used 22 vCPU-minutes."]}}